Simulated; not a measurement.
{"formula": "Sr2CmO4", "space_group": "Pbam", "property": "orbital make-up of the electronic states", "method": {"name": "r²SCAN, with Löwdin's projections of the states", "program": "our DFT code", "known_error": "In our tests on 61 crystals, our DFT code and VASP agreed within 0.05 eV on a centre and 1 point on a share nine times in ten, but another choice of orbitals often changes a share by 10 to 60% of itself, and typically moves a centre by 0.1 eV, or by 0.3 for an early metal's d and 0.7 for a metal's p."}, "notes": ["Our DFT code projects the states on free atoms' orbitals, made orthogonal by Löwdin's method, and our own script averages over energy, so counts and shares are approximate.", "A shell's centre is the mean energy of the middle 80% of its filled states, over all its element's atoms, and its marks are the means around their 10% and 90% points. Its count includes its share of the bonds, so a formally empty shell has one too.", "What a shell has below the lowest energy that is counted, as in the 2s bands of N, O and F, is left out, so its count can be short.", "Energies are from the valence-band top, and states are counted down to −12 eV. A shell may have gaps between its marks, so its centre is a mean and needn't be a level. Weight in a distant band can pull a mark far out, and the centre too.", "In reality the 5f states of Cm are much changed by spin–orbit coupling and by correlation, which are left out, so their figures are only a rough guide.", "The shares of the highest filled and the lowest empty state are means over any states that are degenerate with them. Those within 0.3 eV can differ, since a flatter band nearby can outweigh that state.", "The rest of the states lies in shells that aren't named, such as most elements' outer s, or in no orbital, as between the atoms. Most metals' empty p shells aren't projected on, so their neighbours' counts and shares take in part of that weight.", "The empty d shell of Sr is projected on for the shares, and not for the counts.", "The d shells of Sr and Cm are wide enough to take in part of the neighbours' states, so their weight in the filled states can be too high.", "The remaining notes are on the crystal's structure and ground state.", "Nearly all the compounds of Cm from which the hull is built are copies of like elements' compounds, so a missing competing phase is likelier than usual.", "A partly filled 5f shell has several states in r²SCAN, and a calculation can end in one that is up to 0.1 eV per atom above the lowest, with another gap and another ranking of the magnetic orders.", "The ground state's moments on curium are the spins alone, without the orbital moments that spin–orbit coupling brings. The real moments on curium, and their order, may be quite different, or they may vanish.", "r²SCAN puts the filled 5f levels of curium too high and the empty ones too low, so the real gap may be much wider than r²SCAN's, as it was by 1.5 to 2 eV in our tests of three dioxides.", "r²SCAN can choose the wrong magnetic order, or give one to a crystal that really has none."], "values": {"filled_shells": {"Cm 6d": {"electrons_per_atom": 1.4, "centre_eV": -3.04, "lower_mark_eV": -3.8, "upper_mark_eV": -2.0}, "Cm 5f": {"electrons_per_atom": 6.9, "centre_eV": -1.78, "lower_mark_eV": -3.2, "upper_mark_eV": -0.6}, "O 2p": {"electrons_per_atom": 5.0, "centre_eV": -2.45, "lower_mark_eV": -3.6, "upper_mark_eV": -1.1}}, "shares_within_0.3_eV_of_the_valence_band_top_percent": {"O 2p": 49, "Cm 5f": 45, "Sr 4d": 3, "the rest": 3}, "shares_within_0.3_eV_of_the_conduction_band_bottom_percent": {"O 2p": 47, "Cm 5f": 44, "Sr 4d": 3, "the rest": 5}, "shares_of_the_highest_filled_state_percent": {"O 2p": 55, "Cm 5f": 40, "Sr 4d": 2, "the rest": 2}, "shares_of_the_lowest_empty_state_percent": {"Cm 5f": 46, "O 2p": 43, "Sr 4d": 5, "the rest": 5}}, "structure": {"cell": {"a": 6.169, "b": 10.082, "c": 3.627}, "sites": [["Sr", "4g", 0.0696, 0.3227, 0], ["Cm", "2b", 0, 0, 0.5], ["O", "4g", 0.2311, 0.0478, 0], ["O", "4h", 0.1368, 0.8085, 0.5]], "relaxed_in": "r²SCAN", "starting_structure": "a guess, made by putting other elements into another crystal's structure, with its cell estimated from like compounds, by learned potentials and a fit to DFT's volumes"}, "ground_state": {"method": "r²SCAN", "program": "our DFT code", "energy_above_hull_meV_per_atom": 0, "magnetic_order": "antiferromagnetic"}, "run_times": {"this_property": ["Our DFT code, r²SCAN single point with density of states, 2 runs (28 atoms, 60 k-points, 432-point k-mesh for the density of states, spin-polarised): 1.8 min each on 16 vCPUs (Intel Xeon).", "Of these, the runs added for the analysis of the shells (methods run: r²SCAN) used 28 vCPU-minutes.", "Of these, the runs added for the analysis of the band edges (methods run: r²SCAN) used 28 vCPU-minutes.", "A calculation may also rest on runs that weren't added for it."]}}